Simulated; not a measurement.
{"formula": "Ra2InRuO6", "space_group": "Fm-3m", "property": "band gap", "method": {"name": "HSE06, without phonons or spin–orbit coupling", "program": "dft", "known_error": "In our one test on a magnet of a 4d or 5d metal HSE06's gap was about 2 eV wider than the measured one, and in 44 magnetic insulators of 3d metals it missed by 0.7 eV on average."}, "notes": ["Whether the gap is direct is judged in the zone of the magnetic cell, which is twice as large as the crystal's primitive cell and folds its bands.", "Spin–orbit coupling, which is left out, may change this gap.", "The remaining notes are on the crystal's structure and ground state.", "Nearly all the compounds of Ra from which the hull is built are copies of like elements' compounds, so a missing competing phase is likelier than usual.", "The magnetic orders were compared without spin–orbit coupling, which is strong on Ru, and can change which is lowest.", "r²SCAN can choose the wrong magnetic order, or give one to a crystal that really has none."], "values": {"band_gap_eV": 2.48, "gap_type": "direct", "least_direct_gap_eV": 2.48, "band_gap_with_spin_orbit_eV": null}, "structure": {"cell": {"a": 8.313}, "sites": [["Ra", "8c", 0.25, 0.25, 0.25], ["In", "4a", 0, 0, 0], ["Ru", "4b", 0.5, 0.5, 0.5], ["O", "24e", 0.2621, 0, 0]], "relaxed_in": "r²SCAN", "starting_structure": "a guess, made by putting other elements into another crystal's structure, with its cell estimated from like compounds, by learned potentials and a fit to DFT's volumes"}, "ground_state": {"method": "r²SCAN", "program": "dft", "energy_above_hull_meV_per_atom": 0, "band_gap_eV": 1.29, "band_gap_with_spin_orbit_eV": 1.26, "magnetic_order": "antiferromagnetic"}, "notes_on_the_results": {"notes": ["HSE06 with spin–orbit coupling isn't set up here for magnets. The change that the coupling makes in r²SCAN would leave a gap of 2.45 eV, but what it does to this partly filled shell there needn't hold in HSE06."]}, "run_times": {"this_property": ["HSE06 single point with band energies (20 atoms, 3×3×3 k-mesh, bands at 7 k-points, spin-polarised): 51 s on 32 vCPUs (Intel Xeon)."]}}